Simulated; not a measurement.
{"fragment": "HCN", "formula": "CHN", "covered_by": "Cl*, 6 in the cell, or 3.9 a nm²", "face": "NbSi₂(10-12)", "about": "Part of a network of reactions for the thermal atomic layer deposition of NbSi2 on itself. The slab was cut from the crystal at rev-vdW-DF2's lattice (a = 4.810, c = 6.607 Å), and is 7.6 Å thick, with its lowest 52% of atoms held and Si outermost. In rev-vdW-DF2 it had the lowest surface energy, by only 1 to 3%, of 24 endings of 6 low-index faces that aren't polar, each in its smallest cell, at chemical potentials midway between those of the film's equilibria with its two neighbouring solids. In rev-vdW-DF2's tests of this slab with Cl, CO and an adatom, a finer k-mesh than the energies' moved an energy of adsorption by up to 0.006 eV (0.5%), a wider cell (where the site was the same) by 0.01 eV (1.0%), and more held layers by 0.03 eV (2.5%), where the percentages are of those energies' mean size.", "method": "Plane-wave PAW DFT in our DFT code. rev-vdW-DF2 made the structures and vibrations, from starts that learned potentials proposed, and r²SCAN+rVV10, optB88-vdW and RPBE are single points on those structures. optB88-vdW is close kin to rev-vdW-DF2, so their agreement shows little. RPBE has no dispersion, so it binds large fragments too weakly, to the slab and to each other. A star marks what is adsorbed. Energies are electronic, with no zero-point energy unless they say so. PET-MAD ran with D3 dispersion. The slab is Nb27Si60, with its lowest 45 atoms held, in a cell of 1.53 nm² by 22.5 Å, with a dipole correction. Its k-mesh is 2×2 shifted for structures and 3×3 shifted for energies, which are extrapolated from a Gaussian smearing of 0.2 eV. Each energy had a search for lower electronic states. rev-vdW-DF2's also tested for a magnet, and the other methods have spin only where it found one. In a bond or a structure the slab's atoms are marked (s) and the layer's (l), and z is from the slab's highest atom under the layer alone. Atoms count as bonded within 1.22 times the sum of their covalent radii plus 0.1 Å, and hollows of different stacking aren't told apart. Wavenumbers are with the slab held still, so by the reduced mass the stretch of a bond to one of its atoms is too low, by up to about half where that atom is much the lighter. The layer is held still too, so the stretch of a heavy atom's bond to one of its light atoms can be several times too low. The layer's copies are spectators, and whatever the equation names is added to them. Every structure has that same count, which stay whole on the slab but are arranged anew, and its energy is taken against the layer alone, as its own search arranged it, which needn't be the lowest way. What is added can squeeze the spectators into the rest of a small cell, which can cost more than on a wide face at this coverage. Only a metal atom that is added, bare or in a complex, may bond to spectators, and not if one of its ligands is their like. Any other bond to one counts as another species, and so as another step. Whether such a layer would form, or last at a process's temperature, isn't tested here.", "the_layer_alone_in_rev-vdW-DF2": {"copies_by_their_bonds": {"Cl to 1 Nb and 1 Si": 6}}, "known_errors": ["Against 9 binding energies of H, O and small molecules on Ru, Rh and Ir, derived from measurements, the mean absolute error was 0.33 eV (29% of the mean size) in rev-vdW-DF2, 0.49 (43%) in r²SCAN+rVV10, 0.33 (29%) in optB88-vdW and 0.29 (25%) in RPBE. In rev-vdW-DF2, all of them were too strong. RPBE's error is mostly that of NH₃ and two alkanes, which it binds too weakly or not at all. In rev-vdW-DF2, 7 differences between them of over 0.2 eV (0.61 on average) were 25% off, and 100% had the right sign. So rev-vdW-DF2 missed our pass mark (0.2 eV and 25%, with differences under 50% off and 85% right in sign). Trends between faces are barely tested. No measured case had a halogen, a precursor or a large ligand, or was on Mo or a compound.", "That check is of clean faces. Among spectators only two values were checked, water's binding among O on Ru and CO's barrier to burning among O on Rh (with 0.44 of a layer, against the measured 0.5), and the mean absolute error was 0.18 eV (20% of the mean size) in rev-vdW-DF2, 0.33 (37%) in r²SCAN+rVV10, 0.18 (21%) in optB88-vdW and 0.27 (30%) in RPBE. These are too few for a pass.", "A lower arrangement may exist. A fragment that is no step's reactant has seldom had such a start.", "Of 161 random states and tops on covered faces, a search twice as long from another seed found one lower by over 0.1 eV for 29 (18%), by 1.12 eV at most, and only a higher one for 25. It found one for 1 of the 2 that had none.", "In 14 random cases with no spin in the narrower cells, VASP's r²SCAN+rVV10 gave the saddles' heights over their two ends within 0.008 eV of this program's on average (1.0% of their mean size), and 0.04 eV at worst."], "search": "The learned potential PET-MAD relaxed 62 starts, and then 32 changes to the lowest. One more had DFT's state on the clean face, held while the spectators settled. Another learned potential relaxed the lowest again. DFT relaxed 6 of the proposed structures.", "reaction": "HCN(g) → HCN*", "its_energy_eV": {"covered": {"rev-vdW-DF2": -2.14, "r²SCAN+rVV10": -2.24, "optB88-vdW": -2.12, "RPBE": -1.49, "range": "0.75 eV, 38% of their mean size (0.12 eV without RPBE)", "signs": "agree"}, "clean": {"rev-vdW-DF2": -2.18, "r²SCAN+rVV10": -2.31, "optB88-vdW": -2.12, "RPBE": -1.36}}, "rise_from_the_clean_face_eV": {"rev-vdW-DF2": 0.04, "r²SCAN+rVV10": 0.06, "optB88-vdW": 0.0, "RPBE": -0.13, "range": "0.19 eV, of values near zero (0.06 eV without RPBE)", "signs": "differ, but only by RPBE's"}, "in_rev-vdW-DF2": {"bonded": "C to 1 Nb and 1 Si; N to 1 Nb and 2 Si", "bonded_on_the_clean_face": "C to 1 Nb and 1 Si; N to 1 Nb and 2 Si", "bonds_to_the_slab_Å": {"C1–Si(s)": [1.86], "C1–Nb(s)": [2.35], "N3–Si(s)": [1.82, 1.88], "N3–Nb(s)": [2.29]}, "own_bonds_Å": {"C1–H2": 1.09, "C1–N3": 1.4}, "bader_charge_e": -2.19, "bader_charges_e": {"C1": -0.49, "H2": 0.06, "N3": -1.76}, "work_function_eV": {"the_layer_alone": 4.69, "with_it": 4.83}, "wavenumbers_cm-1": "326 421 458 539 637 711 1105 1233 3035", "to_the_nearest_spectators_Å": ["H2–Cl(l) 2.68", "N3–Cl(l) 4.48", "N3–Cl(l) 4.67"], "structure_Å": "C1 0.00 0.00 0.64; H2 0.56 0.54 1.42; N3 -1.24 0.55 0.30; Nb(s) 0.08 0.87 -1.54; Si(s) 0.77 -1.42 -0.28; Si(s) -2.55 -0.34 -0.59; Si(s) -1.40 2.41 0.09; Cl(l) 3.18 1.03 1.22; Cl(l) -4.48 -1.84 2.27; Cl(l) -4.62 3.49 1.62"}, "run_times": ["a search for a fragment's layers with the learned potential PET-MAD (107 atoms): 3,596 s on 16 vCPUs (AMD EPYC).", "anneals by molecular dynamics, and relaxations with a learned potential, and not DFT (93 atoms): 113 s on one shared H100.", "relaxations with a learned potential, and not DFT, 2 runs (93 to 96 atoms): 1 to 2 s each on one shared H100.", "rev-vdW-DF2 relaxation of a slab in our DFT code, 11 runs (93 to 96 atoms): 58 to 225 s each on 16 vCPUs (AMD EPYC, Intel Xeon).", "rev-vdW-DF2 single point on a slab in our DFT code, with a search for lower electronic states, 3 runs (93 to 96 atoms): 20 to 257 s each on 16 vCPUs (AMD EPYC).", "a search for a fragment's poses with the learned potential PET-MAD (90 atoms): 208 s on 16 vCPUs (Intel Xeon).", "a search for a fragment's poses among spectators with the learned potential PET-MAD (96 atoms): 278 s on 16 vCPUs (AMD EPYC).", "a search for spectators' places around a held fragment with the learned potential PET-MAD (96 atoms): 87 s on 16 vCPUs (AMD EPYC).", "r²SCAN+rVV10 single point on a slab in our DFT code, with a search for lower electronic states, 2 runs (93 to 96 atoms): 144 to 200 s each on 16 vCPUs (AMD EPYC, Intel Xeon).", "optB88-vdW single point on a slab in our DFT code, with a search for lower electronic states, 2 runs (93 to 96 atoms): 76 to 117 s each on 16 vCPUs (AMD EPYC, Intel Xeon).", "RPBE single point on a slab in our DFT code, with a search for lower electronic states, 2 runs (93 to 96 atoms): 43 to 56 s each on 16 vCPUs (AMD EPYC).", "rev-vdW-DF2 force constants of an adsorbate by finite differences in our DFT code (96 atoms): 454 s on 16 vCPUs (AMD EPYC)."]}